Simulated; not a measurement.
{"formula": "Na2Cu4S3", "space_group": "C2/m", "property": "point defect", "of": {"defect": "Mg on Cu's site", "site": ["Cu", "4i", 0.4843, 0, 0.6178]}, "method": {"name": "r²SCAN supercell at one k-point, searched from several starting structures in PBEsol, corrected for its size, and set against HSE06's band edges", "program": "VASP 6.6.1, with our DFT code for the band edges and the permittivity, and pydefect 0.10.1 for the correction"}, "notes": ["The remaining notes are on the crystal's structure and ground state.", "r²SCAN puts Cu's and Ag's filled d levels too high, so such a compound's gap is typically 0.6 to 1.1 eV too narrow, and can close."], "caution": "Some of these results are doubtful; see the notes after them.", "structure": {"cell": {"a": 15.959, "b": 3.798, "c": 10.198, "beta": 107.92}, "sites": [["Na", "4i", 0.1688, 0, 0.3423], ["Na", "4i", 0.3122, 0, 0.1573], ["Cu", "4i", 0.0896, 0, 0.0079], ["Cu", "4i", 0.0863, 0, 0.5869], ["Cu", "4i", 0.475, 0, 0.8676], ["Cu", "4i", 0.4843, 0, 0.6178], ["S", "4i", 0.0282, 0, 0.7722], ["S", "4i", 0.3355, 0, 0.8859], ["S", "4i", 0.3509, 0, 0.4554]], "relaxed_in": "r²SCAN", "starting_structure": "a measured one from the Crystallography Open Database"}, "values": {"host_band_gap_eV": 0.78, "stable_charges": [1, -1], "further_charges_may_be_stable": true, "transition_levels": [{"charges": "+1/-1", "above_valence_band_eV": 0.74, "below_conduction_band_eV": 0.04}], "formation_energy_with_fermi_level_at_valence_band_top_eV": {"+1": 1.02, "-1": 2.49}, "formation_energy_with_fermi_level_in_mid_gap_eV": 1.4, "growth_for_these_energies": {"favours_the_defect": "most", "chemical_potentials_from_elements_at_0_K_eV": {"Mg": -2.6, "Cu": 0.0}, "in_equilibrium_with": ["the phases into which the crystal would decompose, in its place", "elemental Cu", "solid NaCu₅S₃ from our own calculations", "solid Na₃Cu₄S₄ from the Materials Project", "solid MgS from the Materials Project"]}}, "ground_state": {"method": "r²SCAN", "program": "our DFT code", "energy_above_hull_meV_per_atom": 19, "magnetic_order": "none"}, "notes_on_the_results": {"notes": ["Charges from +1 to −1 were calculated, in a supercell of 54 atoms whose images lie 9.8 Å apart. There, at one mean-value k-point, away from Γ, VASP relaxed twelve defect structures with PBEsol, and then, with r²SCAN, the best at each charge that the defect held. A relaxation stops, often at its first step in the second functional, once it is predicted to gain under 4 meV more in the first or 8 meV in the second, and that gain is counted. One that runs out of steps may have up to 50 meV left. The size correction (after Kumagai and Oba) uses a static permittivity of 10.3 to 16.0 by axis, from our DFT code's perturbation theory with r²SCAN. That functional gives this crystal a direct gap of only 0.13 eV, so the permittivity is a rough one, from a coarse k-mesh that avoids the points of high symmetry. Of three sites it is on the one that is lowest at a charge of +1, by 0.02 and 0.06 eV in PBEsol. Its other charges were started only there, and on another site its levels may differ. Of the four sites that Cu has, only three were calculated.", "Aligned by the mean electrostatic potential, HSE06's valence-band top lies 0.61 eV below r²SCAN's, and its conduction-band bottom 0.03 eV above r²SCAN's, whose gap is 0.14 eV with the supercell's settings. Unless it is said below, a deep level stays put while those edges move, so its depth changes by that edge's shift.", "The level (+1/−1) is where those two charges cross, but the charge 0 may be stable between them, since not every starting structure settled in the search for a distortion that traps its electron. The charge of −1 may not be stable at all, since the state at a charge of 0 may lie lower.", "At a charge of +1, it has 4 S at 2.35 to 2.55 Å and 4 Cu at 2.65 to 2.70 Å, where Cu had 3 S at 2.26 to 2.43 Å and 4 Cu at 2.59 Å. At a charge of −1, it has 4 S at 2.35 to 2.53 Å and 4 Cu at 2.65 to 2.75 Å, where Cu had 3 S at 2.26 to 2.43 Å and 4 Cu at 2.59 Å.", "These energies put the crystal 19 meV per atom above its competing phases of other formulas, which is within the functional's error, so it is taken as level with them, which narrows the chemical potentials' range or fixes them.", "Not every starting structure settled in the search for a distortion that traps an electron at a charge of +1, so a lower state at a charge of 0 may have been missed.", "These further numbers aren't settled. With a calculated band mass of 0.39 free-electron masses, a hydrogen-like model would bind the electron at a charge of 0 by roughly 0.029 eV.", "The level (+1/−1) lies so near the conduction-band bottom that the charge −1 may not be stable. This Mg has its usual valence at a charge of +1, so at −1 the last electrons may be trapped on the host's atoms beside it, or lie in its own 3s shell. Only the nearest neighbours are listed, so longer bonds may be left out."], "on_the_method": {"known_error": "Twenty donors' levels were 0.15 eV from measured ones on average, but the seven deeper than 0.1 eV were 0.4 off and the worst 1.4; formation energies were 0.5 eV off for Schottky and Frenkel pairs, nearly all in halides, and a like calculation of neutral oxygen vacancies was 0.8 eV off."}}, "run_times": {"this_property": ["Our DFT code, r²SCAN single point (18 atoms, 36 k-points): 15 s on 4 vCPUs (AMD EPYC).", "Our DFT code, HSE06 single point, 2 runs (18 atoms, 60 k-points): 3.0 to 3.8 min each on 16 vCPUs (AMD EPYC).", "Our DFT code, HSE06 single point with band energies (18 atoms, 60 k-points, bands at 5 k-points): 6.9 min on 16 vCPUs (AMD EPYC).", "Our DFT code, r²SCAN single point with band energies (18 atoms, 60 k-points, bands at 4 k-points): 18 s on 4 vCPUs (AMD EPYC).", "Our DFT code, r²SCAN DFPT permittivity and Born charges with their ground state (18 atoms, 36 k-points): 5.8 min on 16 vCPUs (AMD EPYC).", "Our DFT code, r²SCAN DFPT Γ-point phonons with their ground state (18 atoms, 36 k-points): 30 min on 16 vCPUs (AMD EPYC).", "pydefect, finite-size charge corrections, 12 runs: 2 to 3 s each on 4 vCPUs (AMD EPYC), summing to 28 s.", "Its runs, timed or not, include those on the perfect crystal, and any on an element, but not those behind its hull of competing phases."]}}